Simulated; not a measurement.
{"formula": "LaF3", "space_group": "Pmmn", "property": "infrared spectrum", "method": {"name": "r²SCAN, from the harmonic vibrations at Γ and the Born charges", "program": "dft", "known_error": "In our tests of r²SCAN on 200 measured infrared and Raman lines of 41 crystals, half of the frequencies were within 1.6% and nine in ten within 7%, soft ones worst, but no intensity was compared with a measurement."}, "notes": ["By symmetry, the optical modes are 4Ag + B1g + 3B2g + 4B3g, seen in Raman spectra alone; 3B1u + 3B2u + 2B3u, seen in infrared spectra alone; and Au, seen in neither.", "Only a few kinds of bond are examined in naming a mode's motion, so it may also stretch others.", "The lines are at their harmonic, transverse frequencies. Stability away from Γ wasn't calculated. Intensities are areas, averaged over directions and for a mole of the formula as it's written. A relative one has the largest as 100, and is null where symmetry forbids the line. Brackets give the direction of the field that is absorbed. Only the main shares of the kinetic energy are given.", "The remaining notes are on the crystal's structure and ground state.", "The gap of a halide in r²SCAN is typically 25 to 35% too narrow, by our tests."], "caution": "The crystal's structure or ground state is in some doubt; see the notes after the results.", "values": {"infrared_active_lines": 8, "strongest_line_cm-1": 173, "its_intensity_km_per_mol": 459, "total_intensity_km_per_mol": 1308, "highest_polar_longitudinal_frequency_cm-1": 477, "lines": [{"frequency_cm-1": 91, "symmetry": "B3g", "relative_intensity": null, "raman_active": true, "kinetic_energy": "F 85%, La 15%", "motion": "stretches La–F"}, {"frequency_cm-1": 115, "symmetry": "B2g", "relative_intensity": null, "raman_active": true, "kinetic_energy": "La 96%"}, {"frequency_cm-1": 133, "symmetry": "Ag", "relative_intensity": null, "raman_active": true, "kinetic_energy": "La 99%"}, {"frequency_cm-1": 135, "symmetry": "B2u (∥ b)", "relative_intensity": 75, "raman_active": false, "kinetic_energy": "F 74%, La 26%", "motion": "stretches La–F"}, {"frequency_cm-1": 144, "symmetry": "B3g", "relative_intensity": null, "raman_active": true, "kinetic_energy": "F 54%, La 46%"}, {"frequency_cm-1": 144, "symmetry": "B1u (∥ c)", "relative_intensity": 79, "raman_active": false, "kinetic_energy": "F 72%, La 28%", "motion": "stretches La–F"}, {"frequency_cm-1": 173, "symmetry": "B3u (∥ a)", "relative_intensity": 100, "raman_active": false, "kinetic_energy": "F 72%, La 28%", "motion": "stretches La–F"}, {"frequency_cm-1": 184, "symmetry": "B2u (∥ b)", "relative_intensity": 12, "raman_active": false, "kinetic_energy": "F 99%", "motion": "stretches La–F"}, {"frequency_cm-1": 199, "symmetry": "B2g", "relative_intensity": null, "raman_active": true, "kinetic_energy": "F 96%"}, {"frequency_cm-1": 216, "symmetry": "Ag", "relative_intensity": null, "raman_active": true, "kinetic_energy": "F 99%"}, {"frequency_cm-1": 224, "symmetry": "B3g", "relative_intensity": null, "raman_active": true, "kinetic_energy": "F 62%, La 38%"}, {"frequency_cm-1": 232, "symmetry": "Au", "relative_intensity": null, "raman_active": false, "kinetic_energy": "F 100%"}, {"frequency_cm-1": 297, "symmetry": "Ag", "relative_intensity": null, "raman_active": true, "kinetic_energy": "F 100%"}, {"frequency_cm-1": 302, "symmetry": "B3u (∥ a)", "relative_intensity": 3, "raman_active": false, "kinetic_energy": "F 99%"}, {"frequency_cm-1": 313, "symmetry": "B2u (∥ b)", "relative_intensity": 7, "raman_active": false, "kinetic_energy": "F 98%", "motion": "stretches La–F"}, {"frequency_cm-1": 339, "symmetry": "B1g", "relative_intensity": null, "raman_active": true, "kinetic_energy": "F 100%"}, {"frequency_cm-1": 348, "symmetry": "B1u (∥ c)", "relative_intensity": 1, "raman_active": false, "kinetic_energy": "F 100%"}, {"frequency_cm-1": 362, "symmetry": "B3g", "relative_intensity": null, "raman_active": true, "kinetic_energy": "F 99%", "motion": "stretches La–F"}, {"frequency_cm-1": 370, "symmetry": "B2g", "relative_intensity": null, "raman_active": true, "kinetic_energy": "F 100%"}, {"frequency_cm-1": 428, "symmetry": "Ag", "relative_intensity": null, "raman_active": true, "kinetic_energy": "F 100%"}, {"frequency_cm-1": 443, "symmetry": "B1u (∥ c)", "relative_intensity": 8, "raman_active": false, "kinetic_energy": "F 99%"}]}, "structure": {"origin_choice": 2, "cell": {"a": 4.149, "b": 5.262, "c": 4.642}, "sites": [["La", "2a", 0.25, 0.25, 0.224], ["F", "2b", 0.25, 0.75, 0.116], ["F", "4e", 0.25, 0.0031, 0.6715]], "relaxed_in": "r²SCAN", "starting_structure": "a calculated one from the Materials Project"}, "ground_state": {"method": "r²SCAN", "program": "dft", "energy_above_hull_meV_per_atom": 95, "magnetic_order": "none"}, "notes_on_the_results": {"notes": ["The Born charges, as means over directions and each element's atoms, are 4.21 for La and −1.40 for F. A line's dipole needn't follow from the mean Born charges, since their principal values run from −1.67 to −1.04 for F.", "The remaining notes are on the crystal's structure and ground state.", "The crystal lies 95 meV per atom above another structure of this formula, a measured one (COD 9017319) in space group P-3c1."]}, "run_times": {"this_property": ["r²SCAN DFPT Γ-point phonons, permittivity and Born charges with their ground state (8 atoms, 96 k-points, further k-points of its own for the field's response): 9 s on 16 vCPUs (AMD EPYC)."]}}